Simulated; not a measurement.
{"formula": "As2O3", "space_group": "P2_1/c", "property": "relaxed structure and formation energy", "method": {"name": "r²SCAN+rVV10", "program": "dft", "known_error": "On layered crystals in our tests, it missed measured formation enthalpies by 0.08 eV per atom and volumes by 1.9% on average. Its competing phases and elements may have used any of our builds. Put on one zero, their energies agreed within 0.13 meV per atom in nine of ten, but about one magnetic run in fifty ended in another state."}, "notes": ["The hull is built from a list of measured and predicted phases of these elements, in the same method. Most of those were relaxed by a learned potential and then loosely by DFT, which in a few left the potential's cell as it was.", "A label such as As1 counts that element's sites, in the structure's order.", "The formation energy is relative to grey As and O₂ molecules.", "A real form can lie above another if it is made at high pressure or temperature. DFT can also misrank two forms, as r²SCAN puts rutile above anatase, and hcp Co above bcc.", "The gap in r²SCAN+rVV10 is typically 20 to 30% too narrow, by our tests."], "structure": {"cell": {"a": 8.027, "b": 4.553, "c": 10.67, "beta": 124.91}, "sites": [["As", "4e", 0.0542, 0.2282, 0.3755], ["As", "4e", 0.4208, 0.673, 0.3057], ["O", "4e", 0.0958, 0.611, 0.8145], ["O", "4e", 0.1675, 0.6377, 0.1314], ["O", "4e", 0.4606, 0.0525, 0.2865]], "relaxed_in": "r²SCAN+rVV10", "before_relaxation": {"source": "a measured one from the Crystallography Open Database", "space_group": "P2_1/c", "cell": {"a": 8.013, "b": 4.572, "c": 10.833, "beta": 124.55}, "sites": [["As", "4e", 0.0553, 0.2087, 0.3716], ["As", "4e", 0.4174, 0.668, 0.3014], ["O", "4e", 0.0804, 0.6408, 0.8147], ["O", "4e", 0.1668, 0.6494, 0.1335], ["O", "4e", 0.4666, 0.0419, 0.289]]}}, "values": {"formation_energy_eV_per_atom": -1.292, "energy_above_hull_meV_per_atom": 7, "cohesive_energy_eV_per_atom": 4.23, "band_gap_eV": 3.63, "gap_is_direct": false, "least_direct_gap_eV": 3.86, "density_g_per_cm3": 4.11, "volume_Å3_per_atom": 15.99, "magnetic_order": "none", "dimensions_of_bonding": 2, "is_polar": false, "nearest_neighbours_Å": {"As–O": 1.78}, "neighbours": {"As1": "3 O (1 at 1.78, 1 at 1.79 and 1 at 1.82 Å) [AsO₃ trigonal pyramid]", "As2": "3 O (1 at 1.79, 1 at 1.80 and 1 at 1.81 Å) [AsO₃ trigonal pyramid]", "O1": "2 As at 1.78 and 1.82 Å (128° apart)", "O2": "2 As at 1.79 and 1.81 Å (122° apart)", "O3": "2 As at 1.79 and 1.80 Å (123° apart)"}, "lowest_mixture_of_other_formulas": [{"formula": "As4O7", "space_group": "P2_1/c", "share_of_atoms": 0.943, "formation_energy_eV_per_atom": -1.244, "structure_is_by_analogy": true}, {"formula": "As", "share_of_atoms": 0.057}], "energy_above_that_mixture_meV_per_atom": -120}, "measured": ["Measured at 298 K: a = 8.013 Å, b = 4.572 Å, c = 10.833 Å and β = 124.55° (Guńka et al., Crystal Growth & Design, 2012; COD 4506960). The relaxed volume is 2.2% smaller. In the measured cell, the relaxed fractional coordinates put every atom within 0.19 Å of its measured place.", "The measured bulk modulus is 15.4 GPa, fitted together with its high-pressure forms, by compression (assessed by Guńka et al., CrystEngComm, 2021).", "Measured: band gap 4.0 eV (monoclinic).", "Measured: cohesive energy 4.1007 eV per atom (claudetite, 0 K).", "Measured: density 4020 kg/m³ (monoclinic (claudetite II)).", "Measured: formation enthalpy -654.8 kJ/mol (monoclinic (claudetite), 298 K).", "Measured: formation enthalpy -312.8 kcal/mol for As4O6 (monoclinic, 298 K).", "Measured: formation enthalpy -313 kcal/mol for As4O6 (monoclinic, 298 K).", "Measured: volume 15.30 Å³/atom (diffraction).", "Measured: volume 16.34 Å³/atom (298 K, diffraction)."], "notes_on_the_results": {"notes": ["DFT reaches this structure both by itself and after a learned potential has taken the relaxation's first steps. No distortion of lower symmetry was looked for, except any that an order of spins or orbitals brings, so the crystal may be unstable against one.", "Through its 3 O, each As shares corners with 3 As (As–O–As 122 to 128°).", "The strongest bonds, judged by their lengths, form layers, and the shortest contact between those is O–O at 2.83 Å.", "The crystal lies 7 meV per atom above another structure of this formula, a measured one (COD 9009693) in space group P2_1/c too but with its atoms arranged differently. That structure has a formation energy of −1.299 eV per atom and 15.3 Å³ per atom, and is listed with 20 atoms in its primitive cell. On its own mesh of k-points, that structure's gap is 4.2 eV in r²SCAN+rVV10.", "No moments survive from a start with parallel spins.", "The band gap is indirect, from Γ to a point near k = (0.5, 0.33, 0). The least direct gap lies at Γ. Here k is in the reciprocal axes of the conventional cell."]}, "run_times": {"relaxation_and_ground_state": ["r²SCAN+rVV10 single point, 2 runs (20 atoms, 32 k-points, spin-polarised): 20 to 29 s each on 4 vCPUs (Intel Xeon).", "r²SCAN+rVV10 relaxation, 2 runs (20 atoms): 17 s (24 k-points, 5 steps) and 51 s (32 k-points, 14 steps) on 4 vCPUs (Intel Xeon 6975P-C).", "r²SCAN+rVV10 relaxation (20 atoms, 24 k-points, 7 steps): 10 s on 16 vCPUs (Intel Xeon).", "r²SCAN+rVV10 relaxation (20 atoms, 120 k-points, 2 steps): 3 s on one H100 GPU.", "r²SCAN+rVV10 single point with band energies (20 atoms, 32 k-points, bands at 93 k-points): 3 s on one H100 GPU.", "r²SCAN+rVV10 single point with band energies (20 atoms, 32 k-points, bands at 28 k-points): 25 s on 4 vCPUs (Intel Xeon Platinum 8488C).", "Together these used 12 vCPU-minutes and 6 s of an H100."]}}